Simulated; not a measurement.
{"material": "NbZn₃ on diamond(001)", "family": "contacts to diamond", "design": {"semiconductor": "diamond", "face": "(001)", "contact": "NbZn3", "termination": null}, "name": "NbZn₃ on diamond(001)", "semiconductor": "diamond", "semiconductor_face": "(001)", "contact": "NbZn3", "contact_structure": "relaxed from COD 2310977", "contact_space_group": "Pm-3m", "spin": "none, so any magnetic order is left out", "terminating_element": null, "segregated_element": null, "method": "Periodic cells of alternating semiconductor and contact, each with two interfaces and its own orientation of the contact, which takes the strain. The learned potential PET-MAD chose each cell's endings and arrangement. Our DFT code then relaxed all but the semiconductor's middle in r²SCAN (PAW, 480 eV). A barrier joins r²SCAN's Fermi level to the bulk's HSE06 band edges through the electrostatic potential in that middle, with spin–orbit coupling in the valence edge. It and the interface energy are means of the cell's two interfaces. The interface energy is against the bulk semiconductor and the strained contact, whose strain energy is the learned potential's, at the chemical potentials given, which are in the middle of any range that is left free, and against the pure element for any added atoms. That with no reservoir has each cell at the potentials that favour it least, of those that the two crystals allow. A relaxation has settled once its forces are under 0.12 eV/Å and the next step promises under 0.03 eV, or once they are under 0.35 eV/Å and two steps have gained under 0.03 eV.", "check_against_measurements": {"summary": "This method failed its comparison with measurements on such contacts. Against published hole barriers of 38 contacts on bare or terminated diamond, it was 0.62 eV off (root mean square), and 0.31 eV too high on average. The difference between two contacts or terminations was 0.66 eV off, which ties with the 0.67 eV of predicting none. Compounds and interface energies are unchecked. That comparison came before terminated faces were made to keep their order, and a rerun of most of those cases was no better. The calculated gap is 5.30 eV, against a measured 5.47 (as quoted by Baumann and Nemanich, Journal of Applied Physics 83, 2072, 1998). So these values are this method's, and aren't known to be a real contact's.", "properties": {}}, "notes": ["with one cell, the barrier is that of the arrangement found, and another search could give a different one", "every interface is clean and at 0 K; the search lets the outer 3 to 4 Å of each crystal mix, which for a reactive metal can take up most or all of the contact, as that may be only 11 Å thick", "the search is short and can miss the lowest arrangement, and the barriers have no image lowering or band bending", "the k-mesh is shifted to leave out the zone's centre, so states at a band's very edge aren't sampled; a negative barrier means that the Fermi level lies in the band, and its size is rough", "VASP supplied the band edges' small steps from the k-mesh to the true extrema, and the spin–orbit shift"], "electron_barrier_eV": 3.74, "hole_barrier_eV": 1.55, "hse06_band_gap_eV": 5.3, "interface_energy_J_per_m2": 4.22, "interface_energy_with_no_reservoir_J_per_m2": 4.35, "values_are": "means over the cells", "cells_without_a_result": 0, "barrier_standard_error_eV": 0.14, "barrier_standard_error_is": "from the 0.14 eV by which such a contact's cells usually scatter", "chemical_potentials_against_the_elements_eV": {"C": 0.0, "Nb": -0.41, "Zn": -0.14}, "cells": [{"contact_face": "(100)", "contact_strains_percent": [2.0, 2.0], "area_angstrom2": 31.7, "formula": "C105Nb8Zn20", "electron_barrier_eV": 3.74, "hole_barrier_eV": 1.55, "interface_energy_J_per_m2": 4.22, "rough_electron_barriers_at_the_semiconductors_upper_and_lower_faces_from_the_field_in_its_middle_eV": [3.68, 3.81], "k_mesh": [6, 6, 1], "largest_force_eV_per_angstrom": 0.249, "relaxation_settled": true, "thickest_mixed_layer_angstrom": 0.0, "contact_atoms": 28, "contact_atoms_over_3.6_angstrom_from_the_semiconductors": 20, "structure_from_the_learned_potential": {"lattice_angstrom": [[2.518, 5.035, 0.0], [-5.035, 2.518, 0.0], [1.853, 0.962, 32.857]], "species": ["Zn", "Zn", "Zn", "Zn", "Nb", "Zn", "Zn", "Nb", "C", "C", "C", "C", "C", "C", "C", "C", "C", "C", "C", "C", "C", "C", "C", "C", "C", "C", "C", "C", "C", "C", "C", "C", "C", "C", "C", "C", "C", "C", "C", "C", "C", "C", "C", "C", "C", "C", "C", "C", "C", "C", "C", "C", "C", "C", "C", "C", "C", "C", "C", "C", "C", "C", "C", "C", "C", "C", "C", "C", "C", "C", "C", "C", "C", "C", "C", "C", "C", "C", "C", "C", "C", "C", "C", "C", "C", "C", "C", "C", "C", "C", "C", "C", "C", "C", "C", "C", "C", "C", "C", "C", "C", "C", "C", "C", "C", "C", "C", "C", "C", "C", "C", "C", "C", "Nb", "Nb", "Zn", "Zn", "Zn", "Zn", "Zn", "Zn", "Zn", "Zn", "Nb", "Nb", "Zn", "Zn", "Zn", "Zn", "Zn", "Zn", "Nb", "Nb"], "cartesian_positions_angstrom": [[0.496, 4.21, -12.704], [-0.72, 1.678, -12.716], [-3.278, 2.837, -12.675], [-2.158, 5.329, -12.566], [-2.698, 7.394, -10.683], [-0.24, 6.006, -10.718], [-2.642, 3.807, -10.473], [0.067, 2.949, -10.376], [-1.21, 3.759, -8.931], [-0.778, 1.252, -8.818], [-1.71, 6.314, -8.849], [-4.211, 3.781, -8.802], [1.666, 3.781, -8.811], [-1.31, 5.021, -8.095], [-1.22, 2.527, -8.046], [1.253, 2.526, -7.991], [1.347, 5.038, -7.994], [-3.865, 2.501, -7.999], [-2.536, 2.49, -7.173], [0.013, 5.056, -7.182], [-2.522, 4.97, -7.101], [0.002, 2.584, -7.084], [-0.003, 0.002, -7.014], [-2.518, 1.251, -6.264], [-2.521, 3.75, -6.234], [-0.001, 3.805, -6.233], [-2.522, 6.274, -6.203], [0.004, 1.28, -6.194], [-1.26, 3.778, -5.343], [-1.255, 6.28, -5.343], [-1.262, 1.268, -5.338], [1.255, 3.78, -5.333], [-3.776, 3.77, -5.325], [1.259, 5.039, -4.449], [-1.26, 2.523, -4.453], [-1.259, 5.032, -4.449], [-3.775, 2.507, -4.448], [1.259, 2.517, -4.442], [0.0, 5.036, -3.561], [-2.518, 2.518, -3.561], [-2.518, 5.036, -3.561], [0.0, 0.0, -3.561], [0.0, 2.518, -3.561], [0.0, 6.294, -2.67], [-2.518, 3.777, -2.67], [-2.518, 6.294, -2.67], [0.0, 1.259, -2.67], [0.0, 3.777, -2.67], [1.259, 3.777, -1.78], [-1.259, 1.259, -1.78], [-1.259, 3.777, -1.78], [-1.259, 6.294, -1.78], [-3.777, 3.777, -1.78], [1.259, 5.036, -0.89], [-1.259, 2.518, -0.89], [-1.259, 5.036, -0.89], [-3.777, 2.518, -0.89], [1.259, 2.518, -0.89], [-2.518, 5.036, 0.0], [0.0, 0.0, 0.0], [0.0, 2.518, 0.0], [0.0, 5.036, 0.0], [-2.518, 2.518, 0.0], [-2.518, 6.294, 0.89], [0.0, 1.259, 0.89], [0.0, 3.777, 0.89], [-2.518, 1.259, 0.89], [-2.518, 3.777, 0.89], [-1.259, 3.777, 1.78], [-1.259, 6.294, 1.78], [-3.777, 3.777, 1.78], [1.259, 3.777, 1.78], [-1.259, 1.259, 1.78], [-1.259, 5.036, 2.67], [-3.777, 2.518, 2.67], [1.259, 2.518, 2.67], [1.259, 5.036, 2.67], [-1.259, 2.518, 2.67], [0.0, 2.518, 3.561], [0.0, 5.036, 3.561], [-2.518, 2.518, 3.561], [-2.518, 5.036, 3.561], [0.0, 0.0, 3.561], [0.007, 3.775, 4.451], [-2.515, 3.777, 4.45], [-2.507, 6.294, 4.451], [0.003, 6.294, 4.448], [-0.002, 1.262, 4.453], [-1.255, 3.774, 5.328], [-1.263, 1.253, 5.34], [1.273, 3.777, 5.339], [-1.249, 6.299, 5.349], [-3.781, 3.779, 5.341], [-1.271, 2.52, 6.211], [-1.236, 5.025, 6.217], [1.257, 2.519, 6.225], [1.278, 5.03, 6.246], [-3.78, 2.53, 6.252], [-2.476, 5.037, 7.08], [-0.043, 2.504, 7.089], [0.029, 5.024, 7.113], [-2.529, 2.527, 7.112], [2.524, 5.031, 7.182], [0.005, 6.292, 8.02], [-2.506, 3.814, 8.016], [-0.002, 3.737, 8.02], [-2.483, 6.232, 8.059], [-0.027, 1.307, 8.064], [-3.783, 4.216, 8.848], [1.277, 3.335, 8.847], [-1.251, 3.785, 8.858], [-1.209, 6.276, 8.916], [-1.308, 1.259, 8.922], [-2.592, 2.786, 10.226], [0.11, 4.736, 10.274], [-0.12, 1.536, 10.681], [-2.365, 5.983, 10.722], [-1.414, 3.87, 12.522], [1.089, 2.623, 12.568], [-2.634, 1.32, 12.583], [2.344, 5.071, 12.63], [-0.776, 1.954, 14.442], [-2.033, 5.732, 14.446], [0.454, 4.472, 14.506], [-3.275, 3.218, 14.472], [-0.14, 6.376, 16.385], [1.111, 2.575, 16.386], [2.379, 5.109, 16.373], [-1.419, 3.832, 16.396], [-0.779, 1.96, 18.344], [-2.039, 5.728, 18.296], [0.475, 4.493, 18.263], [-3.299, 3.198, 18.302]]}, "structure_relaxed_in_r2scan": {"lattice_angstrom": [[2.518, 5.035, 0.0], [-5.035, 2.518, 0.0], [1.155, 1.287, 32.715]], "species": ["Zn", "Zn", "Zn", "Zn", "Nb", "Zn", "Zn", "Nb", "C", "C", "C", "C", "C", "C", "C", "C", "C", "C", "C", "C", "C", "C", "C", "C", "C", "C", "C", "C", "C", "C", "C", "C", "C", "C", "C", "C", "C", "C", "C", "C", "C", "C", "C", "C", "C", "C", "C", "C", "C", "C", "C", "C", "C", "C", "C", "C", "C", "C", "C", "C", "C", "C", "C", "C", "C", "C", "C", "C", "C", "C", "C", "C", "C", "C", "C", "C", "C", "C", "C", "C", "C", "C", "C", "C", "C", "C", "C", "C", "C", "C", "C", "C", "C", "C", "C", "C", "C", "C", "C", "C", "C", "C", "C", "C", "C", "C", "C", "C", "C", "C", "C", "C", "C", "Nb", "Nb", "Zn", "Zn", "Zn", "Zn", "Zn", "Zn", "Zn", "Zn", "Nb", "Nb", "Zn", "Zn", "Zn", "Zn", "Zn", "Zn", "Nb", "Nb"], "cartesian_positions_angstrom": [[1.27, 3.814, -12.723], [0.001, 1.277, -12.653], [-2.52, 2.532, -12.52], [-1.249, 5.052, -12.39], [-2.367, 6.999, -10.6], [0.297, 6.088, -10.465], [-2.788, 4.019, -10.453], [-0.116, 3.126, -10.605], [-1.158, 3.776, -8.891], [-0.836, 1.256, -8.854], [-1.355, 6.307, -8.888], [-4.198, 3.782, -8.852], [1.259, 3.778, -8.865], [-1.261, 5.039, -8.073], [-1.206, 2.539, -8.029], [1.218, 2.529, -8.013], [1.304, 5.028, -8.016], [-3.831, 2.507, -8.024], [-2.518, 2.512, -7.165], [0.012, 5.062, -7.139], [-2.528, 5.008, -7.135], [0.003, 2.557, -7.073], [-0.004, -0.034, -7.07], [-2.518, 1.262, -6.247], [-2.517, 3.766, -6.253], [0.002, 3.801, -6.22], [-2.523, 6.274, -6.221], [0.005, 1.261, -6.215], [-1.264, 3.781, -5.346], [-1.258, 6.284, -5.343], [-1.257, 1.264, -5.341], [1.258, 3.778, -5.331], [-3.772, 3.772, -5.338], [1.259, 5.038, -4.448], [-1.26, 2.522, -4.453], [-1.258, 5.031, -4.452], [-3.776, 2.512, -4.453], [1.26, 2.519, -4.449], [0.0, 5.036, -3.561], [-2.518, 2.518, -3.561], [-2.518, 5.036, -3.561], [0.0, 0.0, -3.561], [0.0, 2.518, -3.561], [0.0, 6.294, -2.67], [-2.518, 3.777, -2.67], [-2.518, 6.294, -2.67], [0.0, 1.259, -2.67], [0.0, 3.777, -2.67], [1.259, 3.777, -1.78], [-1.259, 1.259, -1.78], [-1.259, 3.777, -1.78], [-1.259, 6.294, -1.78], [-3.777, 3.777, -1.78], [1.259, 5.036, -0.89], [-1.259, 2.518, -0.89], [-1.259, 5.036, -0.89], [-3.777, 2.518, -0.89], [1.259, 2.518, -0.89], [-2.518, 5.036, 0.0], [0.0, 0.0, 0.0], [0.0, 2.518, 0.0], [0.0, 5.036, 0.0], [-2.518, 2.518, 0.0], [-2.518, 6.294, 0.89], [0.0, 1.259, 0.89], [0.0, 3.777, 0.89], [-2.518, 1.259, 0.89], [-2.518, 3.777, 0.89], [-1.259, 3.777, 1.78], [-1.259, 6.294, 1.78], [-3.777, 3.777, 1.78], [1.259, 3.777, 1.78], [-1.259, 1.259, 1.78], [-1.259, 5.036, 2.67], [-3.777, 2.518, 2.67], [1.259, 2.518, 2.67], [1.259, 5.036, 2.67], [-1.259, 2.518, 2.67], [0.0, 2.518, 3.561], [0.0, 5.036, 3.561], [-2.518, 2.518, 3.561], [-2.518, 5.036, 3.561], [0.0, 0.0, 3.561], [0.004, 3.777, 4.448], [-2.518, 3.776, 4.448], [-2.511, 6.295, 4.453], [-0.003, 6.294, 4.45], [-0.004, 1.258, 4.453], [-1.257, 3.775, 5.326], [-1.266, 1.257, 5.341], [1.267, 3.778, 5.342], [-1.253, 6.298, 5.349], [-3.782, 3.777, 5.342], [-1.277, 2.523, 6.217], [-1.238, 5.027, 6.216], [1.258, 2.519, 6.226], [1.274, 5.033, 6.25], [-3.788, 2.525, 6.254], [-2.475, 5.048, 7.082], [-0.046, 2.506, 7.089], [0.024, 5.019, 7.112], [-2.536, 2.532, 7.116], [2.518, 5.037, 7.192], [0.001, 6.29, 8.026], [-2.511, 3.825, 8.011], [-0.001, 3.737, 8.012], [-2.488, 6.239, 8.06], [-0.029, 1.312, 8.065], [-3.788, 4.214, 8.854], [1.276, 3.345, 8.853], [-1.253, 3.805, 8.875], [-1.209, 6.272, 8.921], [-1.315, 1.259, 8.934], [-2.632, 2.786, 10.25], [0.164, 4.729, 10.306], [-0.145, 1.573, 10.678], [-2.319, 5.967, 10.732], [-1.349, 3.838, 12.488], [1.149, 2.597, 12.527], [-2.575, 1.295, 12.544], [2.413, 5.065, 12.55], [-0.718, 1.942, 14.389], [-1.977, 5.708, 14.372], [0.536, 4.46, 14.434], [-3.238, 3.192, 14.41], [-0.097, 6.345, 16.324], [1.167, 2.565, 16.333], [2.428, 5.085, 16.329], [-1.358, 3.827, 16.309], [-0.722, 1.938, 18.234], [-1.987, 5.716, 18.265], [0.492, 4.48, 18.242], [-3.201, 3.171, 18.241]]}}], "notes_on_the_results": {"notes": ["the search could add or remove atoms at the chemical potentials given, as if from a reservoir, and the interface energy includes what that gained; had the two crystals been their only source, with pure elements left over, the same cells would give 4.35 J/m², or less if those elements reacted in turn"]}, "run_times": ["structure search with the learned potential PET-MAD (133 atoms): 1,072 s on 16 vCPUs (AMD EPYC).", "r²SCAN relaxation in our DFT code (133 atoms): 209 s on 16 vCPUs (AMD EPYC).", "r²SCAN single point in our DFT code (133 atoms): 612 s on 16 vCPUs (Intel Xeon)."]}